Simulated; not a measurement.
{"formula": "SrGe2F6", "space_group": "C2/c", "property": "lattice thermal conductivity", "of": {"temperature_K": 300}, "method": {"name": "the phonons' Boltzmann equation with three-phonon, four-phonon and isotope scattering, and wave-like tunnelling between branches, on forces from r²SCAN", "program": "The DFT code, phono3py 4.13 and FourPhonon 1.3, with our own scripts for the force constants", "known_error": "In our tests near 300 K, some in PBEsol, crystals that were too anharmonic for this method or had imaginary modes came out at 0.3 to 4 times the measured value."}, "notes": ["The crystal is taken as perfectly ordered, and any mixing of its elements on one kind of site, as in a solid solution, would usually lower the conductivity, and greatly if their masses differ widely.", "An element's sites are numbered in the order in which the structure lists them.", "Wavevectors q are in the reciprocal axes of the conventional cell.", "The remaining notes are on the crystal's structure and ground state.", "The gap of a halide in r²SCAN is typically 25 to 35% too narrow, by our tests."], "caution": "Some of these results are doubtful; see the notes after them.", "values": {"conductivity_W_per_m_K": null}, "structure": {"cell": {"a": 10.221, "b": 11.453, "c": 7.892, "beta": 132.78}, "sites": [["Sr", "4e", 0, 0.0772, 0.25], ["Ge", "8f", 0.1314, 0.3818, 0.1392], ["F", "8f", 0.1193, 0.0897, 0.6774], ["F", "8f", 0.1726, 0.2333, 0.259], ["F", "8f", 0.1812, 0.4427, 0.3958]], "relaxed_in": "r²SCAN", "starting_structure": "a calculated one from the Alexandria database"}, "ground_state": {"method": "r²SCAN", "program": "dft", "energy_above_hull_meV_per_atom": 87, "magnetic_order": "none"}, "notes_on_the_results": {"notes": ["The conductivity isn't settled, since at 300 K the calculated widths of its phonons are on average 23.0% of their frequencies, counting none as over 100%, and we trust this perturbation theory only up to 8%. Without four-phonon scattering, whose calculated rates are unsure once they are so high, the mean width would be 10.6%. The fitted force constants give no imaginary phonon.", "The solution itself came to 0.51 W/(m K), as a mean over directions. That and the figures below may be far off, and count as no values. In our tests, crystals that were too anharmonic mostly came out at 0.4 to 0.9 times their measured conductivities, but CuI at 4 times. The force constants were fitted to the forces in 78 randomly displaced supercells, with Born charges found by perturbation theory with r²SCAN.", "By direction, the solution came to 0.53 W/(m K) along a, 0.56 along b and 0.49 along c, and its principal values are 0.44, 0.53 and 0.56. The lowest lies 6° from the normal to a and b.", "The heat capacity is 1.94 MJ/(m³ K). In displacements as large as classical thermal motion's, the cubic forces are 22% of the harmonic ones. The strongest bonds set that figure, which says little of a loosely held atom. Over all the modes, most of which carry little heat, the phonons' widths are on average 23.0% of their frequencies, and would be 10.6% without four-phonon scattering. Four-phonon collisions make 45% of the scattering of those that carry the heat.", "Half of the heat is carried by phonons below 73 cm⁻¹, and nine tenths below 413, in a spectrum that reaches 565. Half is carried by free paths of over 0.42 nm, in modes that hold 4.1% of the heat capacity. Half is carried by phonons that are faster than 1.4 km/s, and half by those that live longer than 0.30 ps. These medians follow whichever modes still carry the heat, so more scattering can raise them.", "By frequency, in steps of 50 cm⁻¹ from zero, the shares of the heat are 43, 17, 6, 8, 3, 3, 5, 4, 6 and 2%, with 4% above 500. By branch, counted from the lowest at each wavevector, the first 6 carry 15, 14, 8, 3, 2 and 2%, and the other 48 together 55%.", "These are the 8 modes with the largest shares of the heat on this mesh of 350 wavevectors, each with its number of equivalent wavevectors, its frequency, speed and lifetime, and their joint share: branch 2 at q = (0, 1/5, 0), ×2, 14 cm⁻¹, 2.2 km/s, 7.2 ps, 3.0%; branch 1 at q = (0, 1/5, 1/7), ×4, 13 cm⁻¹, 2.0 km/s, 3.4 ps, 2.6%; branch 1 at q = (1/5, 1/5, −1/5), ×4, 10 cm⁻¹, 1.5 km/s, 5.3 ps, 2.4%; branch 2 at q = (1/5, 0, −1/5), ×2, 19 cm⁻¹, 2.2 km/s, 3.6 ps, 2.2%; branch 2 at q = (0, 0, 1/7), ×2, 13 cm⁻¹, 1.5 km/s, 7.3 ps, 2.1%; branch 1 at q = (0, 0, 1/7), ×2, 11 cm⁻¹, 1.5 km/s, 8.0 ps, 2.1%; branch 1 at q = (1/5, 0, −1/5), ×2, 13 cm⁻¹, 1.7 km/s, 4.5 ps, 1.5%; branch 1 at q = (0, 1/5, 0), ×2, 9 cm⁻¹, 1.4 km/s, 8.5 ps, 1.5%. The modes nearest Γ also stand for the longer waves that the mesh misses, so their shares, and those of the lowest frequencies, depend on the mesh. The four-phonon rates are sampled at random, so the lifetime and share of a mode that is scattered mostly that way can be far off.", "It would be 33% higher without four-phonon scattering, the same with one isotope of each element, and the same by relaxation times. Tunnelling between modes gives 77% of it, or 0.39 W/(m K), which is left out of the shares of the heat above. Our own correction for the longest sound waves, which phono3py's mesh samples poorly, gives 2% of the conductivity. In grains of 100 nm, whose walls scatter every phonon, it is 0.51 W/(m K), or 100% as much. That includes 0.39 W/(m K) of tunnelling, which was calculated again with the walls' scattering added to the modes' widths. Of the heat in those grains, tunnelling aside, half is carried below 78 cm⁻¹ and nine tenths below 414, and the lowest three branches carry 36%. With tunnelling, the conductivity within such a grain is 0.52 W/(m K) along a, 0.56 along b and 0.49 along c. Tunnelling isn't calculated again for the mean values without four-phonon scattering and with one isotope of each element, but is held at 0.39 W/(m K).", "By the fitted force constants, the lowest optical mode at Γ is 29 cm⁻¹, with 61% of its kinetic energy on F (32% on F3 and 28% on F2) and 38% on Ge; and the lowest mode of the waves that double the cell, at q = (1/2, 1/2, 0), is 17 cm⁻¹, with 47% of its kinetic energy on Ge and 45% on F (27% on F2 and 16% on F3). Under 40 cm⁻¹ the fit can be off by tens of cm⁻¹, and can hide a weak instability. A mode can be low because its atoms are heavy, so these shares needn't show which atom is held most loosely.", "At 300 K its phonons are strongly damped. Heat then also shifts their frequencies, which is left out, and can change the value by a third or more.", "A separate calculation of its harmonic spectrum, by frozen waves, found no imaginary mode at its own wavevectors."]}, "run_times": {"this_property": ["Drawing of randomly displaced supercells: 2 s on 4 vCPUs (AMD EPYC).", "r²SCAN single point, 64 runs: from 6 s (90 atoms, 2 k-points) to 29 s (90 atoms, 4 k-points) on 16 vCPUs, summing to 13 min.", "r²SCAN single point, 18 runs: from 12 s to 25 s (both of those: 54 atoms, 4 k-points) on 4 vCPUs, summing to 5.1 min.", "r²SCAN DFPT permittivity and Born charges with their ground state (18 atoms, 3×3×3 k-mesh, further k-points of its own for the field's response): 13 s on 16 vCPUs (AMD EPYC).", "phono3py and FourPhonon, phonon Boltzmann transport with three-phonon scattering and randomly sampled four-phonon processes, after a fit of force constants to given forces (18 atoms, 350 three-phonon q-points): 4.6 min on 16 vCPUs (AMD EPYC).", "Together these used 5.1 vCPU-hours."]}}